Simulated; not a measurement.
{"formula": "ScGe2", "space_group": "I4_1/amd", "property": "optical response and colour of a metal", "method": {"name": "r²SCAN", "program": "dft", "known_error": "In our tests on 21 metals, its reflectance near 633 nm missed the measured one by 4 percentage points in the median, but by 19 to 28 in copper, TiN and AuAl₂, and in an earlier test by 38 in VN."}, "notes": ["The spectrum is that of independent particles, without local fields or spin–orbit coupling. The free electrons' damping isn't calculated, but taken as 0.1 eV. The transitions between bands are smeared by 0.1 eV, and their lifetimes, which would smooth peaks and dips, are left out.", "A reflectance is a flat surface's at normal incidence, and the colour is that of its mirror reflection in daylight. They and ε are means over polarisations. The film is free-standing and has that mean ε, and the sunlight is AM1.5G. The sphere is far smaller than the wavelength, and a value for a range is a mean over photon energy.", "The lowest plasmon is taken as the first energy at which ε₁ rises through zero with an ε₂ under 2, or under 5 if that zero is sharp. The strongest peak of energy loss can lie far higher. Over 8 eV ε₁ often grazes zero, so the plasmon can be many eV wide, and another zero could have counted. Its energy hasn't been tested against measurement."], "values": {"unscreened_plasma_energy_of_free_electrons_eV": 5.08, "least_unscreened_plasma_energy_over_polarisations_eV": 2.98, "polarisation_of_plasmon_and_onset": "across c", "lowest_plasmon_eV": 17.18, "interband_onset_eV": null, "reflectance_percent": {"450 nm": 53, "550 nm": 54, "633 nm": 60, "650 nm": 61}, "permittivity_at_633_nm": {"ε1": -4.2, "ε2": 19}, "interband_ε2": {"0.5 eV": 83, "0.75 eV": 45, "1 eV": 33, "1.25 eV": 29, "1.5 eV": 23, "2 eV": 18, "3 eV": 16, "5 eV": 9.9}, "plasmonic_quality_−ε1/ε2_at_633_nm": 0.23, "colour_CIELAB": {"L*": 79, "a*": 3, "b*": 2, "C*": 4}, "sunlight_absorbed_by_an_opaque_piece_percent": 37, "daylight_through_a_10_nm_film_percent": 24, "width_of_hyperbolic_range_eV": 0.0, "absorption_of_a_small_sphere_in_water_um2_per_um3": {"400 to 700 nm": 15, "700 to 1350 nm": 4.8}, "mean_interband_ε2_from_800_to_2500_nm": 39}, "structure": {"origin_choice": 2, "cell": {"a": 3.821, "c": 30.24}, "sites": [["Sc", "8e", 0, 0.25, 0.0516], ["Ge", "4a", 0, 0.75, 0.125], ["Ge", "4b", 0, 0.25, 0.375], ["Ge", "8e", 0, 0.25, 0.2223]], "relaxed_in": "r²SCAN", "starting_structure": "a calculated one from the Alexandria database"}, "ground_state": {"method": "r²SCAN", "program": "dft", "energy_above_hull_meV_per_atom": 24, "magnetic_order": "none"}, "notes_on_the_results": {"notes": ["The free electrons' plasma energy is 5.08 eV (5.8 across c and 3.0 along c). The plasmon is given for light polarised across c, where the crystal conducts best. That polarisation's ε₁ first rises through zero at 2.46 eV, but with an ε₂ of 15 that is too damped to count as a plasmon. The lowest zero that is sharp, or has little loss, is the plasmon at 17.18 eV.", "For light polarised across c, the ε₂ of the transitions between bands is already over 1 at 0.3 eV, the lowest energy that is looked at, so no onset is given. A clear window, in which it stays under 1 just above the plasmon, is looked for only where the plasmon lies under 5 eV.", "At 633 nm, by axis, ε is −8.7 + 16i across c and 4.8 + 24i along c. Depending on the polarisation, it reflects 63% across c and 54% along c, a contrast of 10 points by the unrounded values.", "The absorption of a small sphere of it in water has no strong, clear peak between 0.5 and 5 eV, but rises to 53 μm² per μm³ by 5 eV. The sphere's plasmon needs ε₁ near −3.5 and a small ε₂.", "From 1.49 eV to 2.27 eV, ε₁ is negative for one polarisation and positive for another, and that is the widest of several such stretches. But to count as hyperbolic it has to be larger in size than ε₂ in both, and no such range is 0.05 eV wide. Within that stretch it comes nearest at 1.84 eV, where ε is −11 + 20i across c and 5.2 + 22i along c."]}, "run_times": {"this_property": ["r²SCAN single point with independent-particle optics (12 atoms, 256 k-points, 85 empty bands): 32 min on 4 vCPUs (AMD EPYC)."]}}